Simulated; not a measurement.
{"formula": "Rh4ZnGe2", "space_group": "P4/mmm", "property": "electric field gradients and quadrupole couplings", "method": {"name": "r²SCAN", "program": "dft", "known_error": "In our tests on 74 crystals, 83 quadrupole couplings of various elements lay typically 10% from the measured ones, and within 25% four times in five, though small ones can be far off."}, "notes": ["The gradients are for atoms at rest. Vzz is the tensor's principal value of largest size. A coupling is the size of eQVzz/h, for the isotope's tabulated quadrupole moment Q (Stone, IAEA, INDC(NDS)-0833, 2021). A site's number counts its element's sites in the structure's order."], "caution": "Some of these results are doubtful; see the notes after them.", "values": {"sites": {"Rh": {"Vzz_1e21_V_per_m2": 0.9, "asymmetry": 0.22}, "Zn": {"Vzz_1e21_V_per_m2": 0.42, "asymmetry": 0.0, "Vzz_axis": "along c", "isotope": "67Zn", "quadrupole_coupling_size_MHz": 1.22, "highest_NQR_line_MHz": 0.367}, "Ge1": {"Vzz_1e21_V_per_m2": 3.57, "asymmetry": 0.0, "isotope": "73Ge", "quadrupole_coupling_size_MHz": 16.9, "highest_NQR_line_MHz": 2.82}, "Ge2": {"Vzz_1e21_V_per_m2": -3.1, "asymmetry": 0.0, "isotope": "73Ge", "quadrupole_coupling_size_MHz": 14.7, "highest_NQR_line_MHz": 2.45}}}, "structure": {"cell": {"a": 4.142, "c": 5.834}, "sites": [["Rh", "4i", 0, 0.5, 0.2549], ["Zn", "1a", 0, 0, 0], ["Ge", "1b", 0, 0, 0.5], ["Ge", "1c", 0.5, 0.5, 0]], "relaxed_in": "r²SCAN", "starting_structure": "a guess, made by putting other elements into another crystal's structure, and relaxing or resizing it with learned potentials"}, "ground_state": {"method": "r²SCAN", "program": "dft", "energy_above_hull_meV_per_atom": 11, "magnetic_order": "none"}, "notes_on_the_results": {"notes": ["At Rh, Ge1 and Ge2, a coarser mesh of k-points may change the gradient by up to a quarter, or by 0.04 × 10²¹ V/m² where it is small."]}, "run_times": {"this_property": ["r²SCAN single point with electric field gradients (7 atoms, 3,920 k-points): 7 s on 16 vCPUs (AMD EPYC).", "r²SCAN single point with electric field gradients (7 atoms, 1,792 k-points): 22 s on 4 vCPUs (AMD EPYC).", "Together these used 3.3 vCPU-minutes."]}}